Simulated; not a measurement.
{"formula": "Ga3AlN4", "space_group": "Cm", "property": "point defect", "of": {"defect": "Ga on Al's site"}, "method": {"name": "r²SCAN supercell at one k-point, searched from several starting structures in PBEsol, corrected for its size, and set against HSE06's band edges", "program": "VASP 6.6.1, with our DFT code for the band edges and the permittivity, and pydefect 0.10.1 for the correction", "known_error": "This sort of defect wasn't checked systematically, but donors' levels deeper than 0.1 eV were 0.4 eV from measured ones on average, and anion vacancies' 0.6 eV; formation energies were 0.5 eV off for Schottky and Frenkel pairs, nearly all in halides, and a like calculation of neutral oxygen vacancies was 0.8 eV off."}, "notes": ["Charges from +2 to −2 were calculated, in a supercell of 72 atoms whose images lie 9.5 Å apart. There, at one mean-value k-point, away from Γ, VASP relaxed 15 defect structures with PBEsol, and then, with r²SCAN, the best at each charge that the defect held. A relaxation stops, often at its first step in the second functional, once it is predicted to gain under 4 meV more in the first or 8 meV in the second, and that gain is counted. One that runs out of steps may have up to 50 meV left. The size correction (after Kumagai and Oba) uses a static permittivity of 9.0 to 10.1 by axis.", "N₂ is taken as no richer than at 1000 K and 1 bar, and all else is at 0 K.", "An electron that might trap itself beside it wasn't sought. Only the nearest neighbours are listed, so longer bonds may be left out. HSE06 often makes so wide a gap too narrow, by a few tenths of an eV or, in the widest, by over 2 eV, so levels may lie further from one edge or both than is given, and one just inside the true gap may be missed. The edges' error also passes into the formation energies of charged states, and of those with a shallow or localised carrier.", "The remaining notes are on the crystal's structure and ground state.", "The gap in r²SCAN is typically 20 to 30% too narrow, by our tests."], "caution": "Some of these results are doubtful; see the notes after them.", "values": {"host_band_gap_eV": 3.73, "stable_charges": [0], "transition_levels": [], "formation_energy_with_fermi_level_at_valence_band_top_eV": {"0": 0.04}, "formation_energy_with_fermi_level_in_mid_gap_eV": 0.04, "growth_for_these_energies": {"favours_the_defect": "most", "chemical_potentials_from_elements_at_0_K_eV": {"Ga": 0.0, "Al": -1.96}, "in_equilibrium_with": ["solid GaN from the Materials Project"]}}, "structure": {"cell": {"a": 11.647, "b": 3.164, "c": 5.477, "beta": 118.05}, "sites": [["Ga", "2a", 0, 0, 0], ["Ga", "2a", 0.2487, 0, 0.5817], ["Ga", "2a", 0.498, 0, 0.4964], ["Al", "2a", 0.7482, 0, 0.0808], ["N", "2a", 0.1908, 0, 0.1837], ["N", "2a", 0.4379, 0, 0.7712], ["N", "2a", 0.6879, 0, 0.6937], ["N", "2a", 0.9332, 0, 0.2651]], "relaxed_in": "r²SCAN", "starting_structure": "an ordered model of a disordered alloy, made by putting other elements into a structure from the Materials Project or the Crystallography Open Database and relaxing it with the learned potential PET-OMat"}, "ground_state": {"method": "r²SCAN", "program": "our DFT code", "energy_above_hull_meV_per_atom": 4, "magnetic_order": "none"}, "notes_on_the_results": {"notes": ["Aligned by the mean electrostatic potential, HSE06's valence-band top lies 0.59 eV below r²SCAN's, and its conduction-band bottom 0.26 eV above r²SCAN's, whose gap is 2.89 eV with the supercell's settings. Unless it is said below, a deep level stays put while those edges move, so its depth changes by that edge's shift.", "The defect is neutral at every Fermi level, with no level in the gap.", "At a charge of 0, it has 4 N at 1.96 Å, where Al had 4 N at 1.90 Å.", "These energies put the crystal 4 meV per atom above its competing phases of other formulas, which is within the functional's error, so it is taken as level with them, which narrows the chemical potentials' range or fixes them.", "Another form of this crystal is 1 meV per atom lower, so this one may be unstable to a distortion that this supercell can't hold."]}, "run_times": {"this_property": ["Our DFT code, r²SCAN single point (8 atoms, 120 k-points): 7 s on 4 vCPUs (AMD EPYC).", "Our DFT code, HSE06 single point (8 atoms, 135 k-points): 28 s on 16 vCPUs (AMD EPYC).", "Our DFT code, r²SCAN single point with band energies (8 atoms, 243 k-points, bands at 4 k-points): 7 s on 4 vCPUs (AMD EPYC).", "Our DFT code, r²SCAN DFPT Γ-point phonons, permittivity and Born charges with their ground state (8 atoms, 200 k-points, further k-points of its own for the field's response): 19 s on 16 vCPUs (AMD EPYC).", "pydefect, finite-size charge corrections, 15 runs: 2 to 4 s each on 4 vCPUs (Intel Xeon), summing to 36 s.", "Its runs, timed or not, include those on the perfect crystal, and any on an element, but not those behind its hull of competing phases."]}}